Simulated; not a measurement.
{"guest": "Ni", "face": "Mo₃Si(110)", "about": "Ni in place of Mo, from the face inwards. That bears on whether it gathers at the face of a growing film of Mo3Si, or is buried in it. The face was cut from the crystal with a = 4.89 Å, with Si outermost.", "method": "Plane-wave PAW DFT in VASP 6.6.1, with its usual datasets at 450 eV. rev-vdW-DF2 made the structures, from the proposals of the learned potential PET-MAD. RPBE, BEEF-vdW and r²SCAN+rVV10 are single points on those, with all lengths scaled to each one's own lattice. The face is an ideal one, in a small cell with no other defect, and energies are electronic unless they say otherwise. The slab is Mo36Si16, 10.1 Å thick with its lowest 16 atoms held, in a cell of 0.68 nm² by 23.9 Å. Its k-mesh is 3×3 for structures and 4×4 shifted for energies, which are extrapolated from a Gaussian smearing of 0.2 eV, and have a dipole correction. The slab's runs have no spin, and each state was tested for a magnet from one start in rev-vdW-DF2. Against rev-vdW-DF2's, lengths are +0.8% in RPBE, +0.4% in BEEF-vdW, -0.2% in r²SCAN+rVV10. The guest is counted from ferromagnetic solid Ni, and the atom that it replaces from solid Mo, which needn't be in equilibrium with this compound.", "search": "One Mo atom was replaced in each of 4 of its planes. At each site, PET-MAD relaxed 32 starts up to 1.5 Å off the site, and DFT the lowest one or two that stayed within 2.4 Å of it and left the other atoms on theirs. Any structure in which whole planes of the film had slid was set aside, even if lower, since these values are for the unfaulted film. The guest may be lower between the atoms, on top of the face, or where a neighbour has filled the site, none of which is sought here, and nor is any barrier.", "known_errors": ["Our check against measurements, mostly quoted ones, had only lone atoms in pure metals, with no halogen and only two on a lattice site. It added the interstitials' zero-point energies. For the deepest H's energy against the enthalpy of solution in the bulk, in 14 cases (H), rev-vdW-DF2 was off by a mean 0.11 eV (24% of their mean size), and by 21% in the changes between them, which met our mark. The first figure is 42% in RPBE, 52% in BEEF-vdW and 23% in r²SCAN+rVV10. For the face's state against the deepest, beside the enthalpy of segregation, in 15 cases (C, S, Si and H), rev-vdW-DF2 was off by a mean 0.29 eV (23% of their mean size), and by 56% in the changes between them, which missed our mark. The first figure is 25% in RPBE, 25% in BEEF-vdW and 30% in r²SCAN+rVV10. Those on a lattice site were off by 0.70 eV (50%) and 0.75 eV (79%), against measurements that we had marked beforehand as weak.", "In random samples, the differences between a case's states and tops moved by a mean 0.01 eV (1% of their mean size) and at most 0.10 eV, in 174 cases, with two more k-points each way in rev-vdW-DF2. Lone atoms' formation energies then moved by a mean 0.01 eV (1% of their mean size) and at most 0.14 eV, in 171 cases. The Bader charges' grid wasn't tested.", "Our DFT code, a second code with its own datasets, differed on the energies between states and tops by a mean 0.02 eV (1% of their mean size) and at most 0.14 eV, in 122 cases, and in r²SCAN+rVV10 by a mean 0.02 eV (1% of their mean size) and at most 0.15 eV, in 122 cases. It didn't repeat the formation energies.", "On lattice sites, a larger slab moved those differences in rev-vdW-DF2 by a mean 0.11 eV (13% of their mean size) and at most 0.53 eV, in 18 cases, and the formation energies by a mean 0.09 eV (5% of their mean size) and at most 0.59 eV, in 20 cases.", "Between the atoms, a larger slab moved those differences in rev-vdW-DF2 by a mean 0.08 eV (4% of their mean size) and at most 0.37 eV, in 9 cases, and the formation energies by a mean 0.05 eV (4% of their mean size) and at most 0.20 eV, in 9 cases.", "With three times the starts, on the same potential, 1 of 119 states and 1 of 15 tops were new or over 0.05 eV lower."], "sites": [{"site_under_the_outermost_atoms_Å": 0.6, "the_guest_lies": "in the site", "formation_energy_eV": {"rev-vdW-DF2": 0.42, "RPBE": 0.44, "BEEF-vdW": 0.43, "r²SCAN+rVV10": 0.62, "range": "0.20 eV, 42% of their mean size", "signs": "agree"}, "energy_over_that_at_4.1_Å_eV": {"rev-vdW-DF2": -0.7, "RPBE": -0.65, "BEEF-vdW": -0.69, "r²SCAN+rVV10": -0.68, "range": "0.05 eV, 7% of their mean size", "signs": "agree"}, "in_rev-vdW-DF2": {"move_off_the_site_Å": 0.32, "height_over_the_clean_face's_outermost_atoms_Å": -0.72, "nearest_neighbours_Å": {"Si": [2.51, 2.51, 2.56, 2.98], "Mo": [2.6, 2.72, 2.72, 2.97, 2.97]}, "bader_charge_e": -0.16, "largest_move_of_a_film_atom_Å": 0.08, "it_and_its_neighbours_Å": "Ni 0.00 0.00 -0.72; Si -1.04 -2.18 -0.03; Si 1.71 1.70 -0.03; Si 0.41 -0.29 -3.23; Mo -1.63 1.16 -2.37; Mo 2.57 -0.33 -1.54; Mo 1.17 -2.31 -1.54; Mo 1.01 2.24 -2.39; Mo -1.77 -1.70 -2.39; Si -2.36 1.67 -0.01"}}, {"site_under_the_outermost_atoms_Å": 1.5, "the_guest_lies": "in the site", "formation_energy_eV": {"rev-vdW-DF2": 0.99, "RPBE": 1.0, "BEEF-vdW": 0.98, "r²SCAN+rVV10": 1.16, "range": "0.18 eV, 17% of their mean size", "signs": "agree"}, "energy_over_that_at_4.1_Å_eV": {"rev-vdW-DF2": -0.13, "RPBE": -0.09, "BEEF-vdW": -0.14, "r²SCAN+rVV10": -0.13, "range": "0.05 eV, 41% of their mean size", "signs": "agree"}, "in_rev-vdW-DF2": {"move_off_the_site_Å": 0.13, "height_over_the_clean_face's_outermost_atoms_Å": -1.67, "nearest_neighbours_Å": {"Mo": [2.47, 2.47, 2.87, 2.87, 2.95, 2.95], "Si": [2.57, 2.57, 2.64, 2.65]}, "bader_charge_e": -0.27, "largest_move_of_a_film_atom_Å": 0.1, "it_and_its_neighbours_Å": "Ni 0.00 0.00 -1.67; Mo 1.46 2.00 -1.54; Mo -1.45 -2.00 -1.54; Si -2.06 -0.01 -3.21; Si 2.06 0.01 -3.21; Si -0.73 1.96 -0.05; Si 0.74 -1.96 -0.05; Mo 0.00 1.51 -4.11; Mo 0.00 -1.51 -4.11; Mo -2.72 0.44 -0.61; Mo 2.72 -0.44 -0.61"}}, {"site_under_the_outermost_atoms_Å": 2.4, "the_guest_lies": "in the site", "formation_energy_eV": {"rev-vdW-DF2": 0.66, "RPBE": 0.65, "BEEF-vdW": 0.68, "r²SCAN+rVV10": 0.79, "range": "0.14 eV, 20% of their mean size", "signs": "agree"}, "energy_over_that_at_4.1_Å_eV": {"rev-vdW-DF2": -0.45, "RPBE": -0.43, "BEEF-vdW": -0.44, "r²SCAN+rVV10": -0.5, "range": "0.07 eV, 15% of their mean size", "signs": "agree"}, "in_rev-vdW-DF2": {"move_off_the_site_Å": 0.16, "height_over_the_clean_face's_outermost_atoms_Å": -2.49, "nearest_neighbours_Å": {"Si": [2.37, 2.41, 2.74, 2.74], "Mo": [2.5, 2.57, 2.83, 2.83, 2.86, 2.86]}, "bader_charge_e": -0.31, "largest_move_of_a_film_atom_Å": 0.32, "it_and_its_neighbours_Å": "Ni 0.00 0.00 -2.49; Si -0.69 0.49 -0.28; Si 1.88 -1.33 -3.20; Mo -1.56 1.11 -4.10; Mo 1.42 -1.00 -0.60; Si -2.26 -1.36 -3.24; Si 0.53 2.59 -3.24; Mo -0.23 -2.81 -2.38; Mo 2.58 1.16 -2.38; Mo -0.18 -1.37 -4.99; Mo 1.24 0.63 -4.99"}}, {"site_under_the_outermost_atoms_Å": 4.1, "the_guest_lies": "in the site", "formation_energy_eV": {"rev-vdW-DF2": 1.12, "RPBE": 1.09, "BEEF-vdW": 1.12, "r²SCAN+rVV10": 1.29, "range": "0.20 eV, 17% of their mean size", "signs": "agree"}, "in_rev-vdW-DF2": {"move_off_the_site_Å": 0.14, "height_over_the_clean_face's_outermost_atoms_Å": -4.2, "nearest_neighbours_Å": {"Mo": [2.44, 2.5, 2.9, 2.9, 2.93, 2.93], "Si": [2.59, 2.66, 2.66, 2.81]}, "bader_charge_e": -0.22, "largest_move_of_a_film_atom_Å": 0.08, "it_and_its_neighbours_Å": "Ni 0.00 0.00 -4.20; Mo -1.49 1.06 -5.82; Mo 1.41 -0.99 -2.40; Si 0.62 -0.43 -6.68; Si -0.78 -2.37 -3.27; Si 1.98 1.52 -3.27; Si -2.16 1.53 -3.26; Mo 1.34 -2.45 -4.99; Mo 2.76 -0.44 -4.99; Mo -1.51 -1.91 -5.83; Mo 1.30 2.07 -5.83"}}], "run_times": ["rev-vdW-DF2 single points on a crystal at several volumes in VASP, 3 runs (1 to 8 atoms): 353 to 710 s each on 16 vCPUs (AMD EPYC).", "RPBE single points on a crystal at several volumes in VASP, 3 runs (1 to 8 atoms): 25 to 120 s each on 16 vCPUs (AMD EPYC).", "BEEF-vdW single points on a crystal at several volumes in VASP, 3 runs (1 to 8 atoms): 380 to 517 s each on 16 vCPUs (AMD EPYC, Intel Xeon).", "r²SCAN+rVV10 single points on a crystal at several volumes in VASP, 3 runs (1 to 8 atoms): 94 to 455 s each on 16 vCPUs (AMD EPYC).", "a search with the learned potential PET-MAD, 5 runs (52 atoms): 41 to 106 s each on 16 vCPUs (AMD EPYC).", "rev-vdW-DF2 relaxation of a slab in VASP, with the learned potential PET-MAD choosing the steps, 7 runs (52 atoms): 652 to 1,917 s each on 16 vCPUs (AMD EPYC, Intel Xeon).", "rev-vdW-DF2 single point on a slab in VASP, with Bader's charges by critic2, 6 runs (52 atoms): 485 to 1,118 s each on 16 vCPUs (AMD EPYC, Intel Xeon).", "RPBE, BEEF-vdW and r²SCAN+rVV10 single points on a slab in VASP, 5 runs (52 atoms): 2,684 to 5,453 s each on 16 vCPUs (AMD EPYC).", "rev-vdW-DF2 test for spin in VASP, 5 runs (52 atoms): 1,137 to 1,967 s each on 16 vCPUs (AMD EPYC, Intel Xeon)."]}